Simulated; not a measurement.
{"formula": "CsCaF3", "space_group": "Pm-3m", "property": "band gap", "method": {"name": "HSE06, without phonons or spin–orbit coupling, but for the values that name the coupling", "program": "dft"}, "structure": {"cell": {"a": 4.517}, "sites": [["Cs", "1a", 0, 0, 0], ["Ca", "1b", 0.5, 0.5, 0.5], ["F", "3c", 0, 0.5, 0.5]], "relaxed_in": "r²SCAN", "starting_structure": "a calculated one from the Materials Project"}, "values": {"band_gap_eV": 9.24, "gap_type": "direct", "valence_top_at": "Γ", "conduction_bottom_at": "Γ", "least_direct_gap_eV": 9.24, "band_gap_with_spin_orbit_eV": 9.2}, "ground_state": {"method": "r²SCAN", "program": "dft", "energy_above_hull_meV_per_atom": 0, "band_gap_eV": 8.05, "magnetic_order": "none"}, "notes_on_the_results": {"notes": ["The gap with spin–orbit coupling is HSE06's, less the 0.04 eV that the coupling takes from the gap in r²SCAN on this structure."], "on_the_method": {"known_error": "In our tests on 19 halides to which it gave over 6 eV, HSE06 was 2 eV narrower than the measured gap on average."}}, "run_times": {"this_property": ["HSE06 single point with band energies (5 atoms, 54 k-points, bands at 3 k-points): 5 s on 16 vCPUs (AMD EPYC).", "r²SCAN+SOC single point with band energies (5 atoms, 5×5×5 k-mesh, with a search for the band edges over many further k-points): 9 s on 16 vCPUs (Intel Xeon).", "Together these used 3.7 vCPU-minutes.", "Of these, the runs added for a study of the band edges with spin–orbit coupling (methods run: r²SCAN+SOC) used 2.4 vCPU-minutes.", "A calculation may also rest on runs that weren't added for it."]}}